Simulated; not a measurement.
{"material": "amorphous SiO₂/largely crystalline HfO₂ with an oxide layer of Nd, at 3.6×10¹⁴ cations/cm²", "family": "thinner and thicker dipole layers between amorphous silica and largely crystalline hafnia", "design": {"dopant": "Nd", "codopant": null, "share": 50, "cations": 4}, "added_cations_1e14_per_cm2": {"Nd": 3.63}, "method": "Learned potentials made this structure. NEP89 quenched the two films, and PET-MAD relaxed them, and then, with every mass set to 25 u, melted the middle of the stack at 5000 K, held it at 3200 K for 4.5 ps, cooled it to 1400 K in 9 ps and then to 100 K, and relaxed it. r²SCAN in our DFT code at 500 eV (PAW, Γ point, dipole correction) then relaxed it for up to 12 steps, towards 0.12 eV/Å. Atoms tagged 0 stayed where the potentials put them, and those tagged 2 moved as one body. The undoped stacks' and crystalline oxides' values were calculated beforehand in our DFT code, with the same PAW files. A threshold shift is the vacuum step of a blank, which is the same stack with a layer of HfO₂, less this stack's. The learned potential is poor for open 4f shells, so it melted La in place of Nd, and only the DFT relaxation tells the two apart. There Nd is trivalent, with its 4f electrons held in the core, so their levels are left out of the gap. The blank's layer has as many cations as this one. What HSE06 adds to the blank is taken from a blank with eight. No cell was tested for whether bonds still join the silica to the hafnia.", "check_against_measurements": "At this dose the method failed its check. With La, Al and Y, mean shifts from the blank were 0.165 V off, where predicting no shift gives 0.166, though the three came out in the measured order. From the stack with no layer, which wasn't the check's zero, they were 0.05 V off. The measured values were interpolated or scaled from other doses, and the other elements and quantities are unchecked at this one. No measured shift was compared for Nd.", "limits": "There is no silicon channel, gate metal or fixed charge, and the layer was put at the interface by hand. The potentials have no explicit long-range electrostatics. PET-MAD's energies favour large dipoles more than r²SCAN's do, so it probably exaggerates differences between layers. The slab's free faces can set its gap. The melt's height is fixed by an assumed volume for each oxide, which the added thickness mostly repeats.", "note": "This is one small glass. Its step scatters from glass to glass by 0.6 to 1.2 V, depending on the layer, so only the mean of many is a prediction. A state's shares are as our DFT code divides it among the atoms, and another division would give other shares.", "caution": "Some of these results are doubtful; see the notes after them.", "zero_of_the_shifts": "The blank only adds HfO₂ to HfO₂, which should shift nothing, yet its vacuum step lies 0.21 ± 0.05 V from that of the stack with no layer, for an unknown cause. So the zero of these shifts is unsure by about that much, and those from the blank were mostly more negative than the measured ones.", "threshold_shift_of_all_cells_V": {"mean": -0.3, "standard_error": 0.073, "cells": 127, "mean_from_the_stack_with_no_layer": -0.086}, "r2SCAN": {"vacuum_step_hafnia_less_silica_eV": -1.071, "slab_gap_eV": 4.458, "highest_filled_state_shares": {"O": 0.95, "Si": 0.01, "Hf": 0.03, "Nd": 0.01}, "lowest_empty_state_shares": {"O": 0.4, "Si": 0.0, "Hf": 0.57, "Nd": 0.03}, "threshold_shift_V": -0.201, "largest_force_left_eV_per_angstrom": 0.069, "dopants": {"Nd": {"effective_coordination_number": 5.32, "oxygen_bond_angstrom": 2.414, "share_of_its_oxygens_on_Si": 0.33, "share_of_its_oxygens_on_Hf": 0.76}}, "Si_O_Si_bridges": 42, "oxygens_on_one_Si": 12, "O_O_bonds": 0}, "structure_from_the_learned_potentials": {"cell_angstrom": [10.5, 10.5, 28.0], "elements": "O Si O O O Si Si Si Si O O Si O O O O Si O O O O O O Si O Si O O O O O Si O O O O Si O O Si O O Si O Si Si O O O Si Si Si Si O Si Si O Si O O O Si Si O O O O O O O O O O Hf O O O Hf Hf Hf O O O Hf O O O O Hf Hf Hf Hf O Hf Hf O O O O O Hf Hf O O O Hf Hf Hf O O O O O O O Hf O O O O O O O Hf O O Hf Hf Hf O O Hf O O O O Hf O O O O O O Hf O O Nd O O Nd O Nd O Nd", "tags": "1001110111111100000110001101011101111010101110000101000111010000011100012222111221212111111121221122212122212222111211122112121221112211221122121111111111", "positions_angstrom": [[7.012, 7.97, 11.691], [4.524, 10.298, 5.916], [1.972, 4.996, 6.462], [3.188, 10.49, 9.787], [2.575, 2.442, 9.977], [3.756, 1.688, 13.614], [3.104, 3.962, 7.032], [9.068, 4.461, 15.989], [5.859, 9.06, 11.362], [0.734, 8.499, 10.558], [7.546, 6.097, 13.446], [0.533, 9.623, 11.737], [2.438, 1.693, 14.512], [7.462, 2.866, 10.308], [4.598, 0.019, 7.554], [3.506, 0.895, 5.253], [0.924, 6.164, 6.927], [7.426, 4.479, 6.309], [9.435, 8.549, 8.626], [7.799, 3.546, 15.565], [8.578, 1.571, 12.267], [1.912, 10.171, 6.858], [0.801, 6.593, 8.496], [9.848, 1.529, 6.26], [1.264, 9.511, 13.15], [6.738, 5.324, 12.274], [3.828, 8.836, 5.692], [9.455, 3.998, 11.558], [4.62, 3.964, 6.365], [4.26, 3.279, 13.412], [10.153, 4.93, 14.846], [10.422, 7.552, 9.496], [3.237, 8.404, 8.21], [5.984, 1.245, 17.774], [3.324, 4.62, 11.188], [5.178, 5.543, 12.716], [2.533, 1.05, 10.781], [7.57, 10.186, 7.509], [7.091, 3.76, 12.707], [2.565, 8.672, 6.736], [9.325, 9.641, 12.052], [9.697, 3.078, 6.667], [8.186, 3.035, 11.751], [6.71, 10.475, 11.442], [3.763, 4.689, 12.727], [2.15, 1.126, 6.136], [9.974, 0.565, 7.573], [9.91, 5.659, 6.543], [6.497, 2.114, 6.896], [2.562, 4.041, 9.875], [7.138, 0.727, 6.326], [8.285, 0.242, 11.362], [8.919, 4.444, 7.015], [8.658, 4.427, 8.634], [4.135, 9.626, 8.839], [7.313, 4.28, 9.53], [5.276, 9.004, 9.828], [10.498, 5.103, 10.997], [6.092, 4.233, 8.511], [1.008, 0.552, 11.091], [2.488, 2.455, 7.032], [8.942, 10.105, 8.392], [6.124, 3.7, 6.968], [1.508, 7.546, 6.253], [8.492, 1.073, 5.481], [7.014, 5.404, 10.678], [8.754, 0.31, 9.83], [9.697, 6.408, 10.413], [3.309, 4.565, 8.497], [6.03, 0.002, 5.38], [0.724, 1.404, 5.403], [0.993, 4.432, 9.906], [3.618, 2.716, 20.929], [5.368, 3.833, 21.21], [0.122, 5.243, 20.729], [5.362, 5.204, 22.679], [1.749, 5.558, 17.262], [8.746, 7.874, 17.389], [7.063, 5.17, 18.641], [7.121, 1.25, 22.32], [7.119, 10.493, 20.738], [3.814, 3.802, 16.707], [1.867, 10.454, 22.692], [5.16, 9.29, 14.482], [7.116, 7.967, 20.921], [5.382, 4.097, 19.143], [1.558, 7.676, 15.436], [3.585, 7.112, 18.088], [0.956, 6.183, 14.056], [5.401, 7.893, 17.368], [0.188, 4.91, 18.588], [0.131, 0.041, 18.517], [3.607, 5.244, 20.729], [0.17, 9.196, 14.864], [8.872, 3.832, 21.213], [8.865, 5.207, 22.68], [7.143, 7.142, 18.468], [8.939, 8.135, 15.389], [8.874, 10.454, 22.69], [5.369, 10.455, 22.693], [5.366, 9.085, 21.22], [7.195, 0.003, 18.633], [3.615, 10.492, 20.736], [4.948, 0.854, 14.331], [0.121, 2.717, 20.931], [3.612, 6.495, 22.314], [1.869, 3.834, 21.217], [1.671, 7.64, 17.5], [0.12, 10.494, 20.732], [0.115, 7.968, 20.924], [5.372, 2.397, 22.74], [1.861, 7.647, 22.744], [8.8, 4.221, 19.136], [4.279, 9.41, 16.455], [7.09, 9.558, 14.148], [3.62, 1.248, 22.32], [7.167, 9.256, 17.025], [10.398, 6.887, 18.273], [1.547, 1.238, 17.801], [1.871, 2.397, 22.747], [5.366, 7.644, 22.742], [1.914, 3.958, 19.11], [0.151, 9.158, 17.005], [7.114, 6.497, 22.309], [9.853, 0.47, 15.019], [7.111, 5.243, 20.725], [3.65, 5.005, 18.295], [8.867, 9.085, 21.216], [0.121, 1.246, 22.32], [1.785, 9.172, 18.99], [10.168, 7.602, 13.406], [8.173, 7.992, 13.378], [7.123, 2.718, 20.926], [8.862, 7.647, 22.741], [3.434, 1.182, 12.107], [5.417, 9.286, 19.048], [1.864, 9.085, 21.217], [3.614, 7.968, 20.93], [8.936, 9.169, 19.091], [8.885, 0.939, 17.873], [1.865, 5.205, 22.691], [8.87, 2.398, 22.747], [10.109, 3.701, 17.006], [0.115, 6.499, 22.314], [0.912, 5.549, 12.214], [8.381, 5.7, 16.832], [1.731, 2.952, 16.162], [4.749, 8.97, 12.55], [5.499, 5.711, 17.306], [7.84, 1.044, 15.588], [2.881, 5.372, 13.9], [3.83, 0.452, 18.253], [5.578, 7.428, 15.335], [5.637, 4.897, 15.241]]}, "structure_after_r2SCAN": {"cell_angstrom": [10.5, 10.5, 28.0], "elements": "O Si O O O Si Si Si Si O O Si O O O O Si O O O O O O Si O Si O O O O O Si O O O O Si O O Si O O Si O Si Si O O O Si Si Si Si O Si Si O Si O O O Si Si O O O O O O O O O O Hf O O O Hf Hf Hf O O O Hf O O O O Hf Hf Hf Hf O Hf Hf O O O O O Hf Hf O O O Hf Hf Hf O O O O O O O Hf O O O O O O O Hf O O Hf Hf Hf O O Hf O O O O Hf O O O O O O Hf O O Nd O O Nd O Nd O Nd", "tags": "1001110111111100000110001101011101111010101110000101000111010000011100012222111221212111111121221122212122212222111211122112121221112211221122121111111111", "positions_angstrom": [[7.056, 7.942, 11.656], [4.524, 10.298, 5.916], [1.972, 4.996, 6.462], [3.207, 10.467, 9.809], [2.618, 2.432, 9.922], [3.837, 1.713, 13.572], [3.104, 3.962, 7.032], [9.268, 4.441, 15.88], [5.906, 9.029, 11.305], [0.759, 8.516, 10.503], [7.643, 6.126, 13.414], [0.574, 9.651, 11.664], [2.528, 1.749, 14.476], [7.47, 2.881, 10.315], [4.598, 0.019, 7.554], [3.506, 0.895, 5.253], [0.924, 6.164, 6.927], [7.426, 4.479, 6.309], [9.435, 8.549, 8.626], [7.959, 3.538, 15.524], [8.567, 1.583, 12.265], [1.912, 10.171, 6.858], [0.801, 6.593, 8.496], [9.848, 1.529, 6.26], [1.383, 9.535, 13.032], [6.808, 5.39, 12.24], [3.828, 8.836, 5.692], [9.506, 3.997, 11.545], [4.62, 3.964, 6.365], [4.411, 3.278, 13.375], [10.27, 4.928, 14.687], [10.424, 7.554, 9.486], [3.237, 8.404, 8.21], [6.201, 1.208, 17.569], [3.384, 4.579, 11.174], [5.247, 5.574, 12.703], [2.557, 1.068, 10.758], [7.57, 10.186, 7.509], [7.145, 3.819, 12.697], [2.565, 8.672, 6.736], [9.371, 9.663, 12.008], [9.697, 3.078, 6.667], [8.218, 3.06, 11.745], [6.739, 10.452, 11.407], [3.858, 4.671, 12.698], [2.15, 1.126, 6.136], [9.974, 0.565, 7.573], [9.91, 5.659, 6.543], [6.497, 2.114, 6.896], [2.587, 4.029, 9.869], [7.138, 0.727, 6.326], [8.306, 0.257, 11.345], [8.919, 4.444, 7.015], [8.658, 4.427, 8.634], [4.135, 9.626, 8.839], [7.316, 4.282, 9.52], [5.309, 8.99, 9.779], [10.537, 5.102, 10.957], [6.092, 4.233, 8.511], [1.018, 0.593, 11.03], [2.488, 2.455, 7.032], [8.942, 10.105, 8.392], [6.124, 3.7, 6.968], [1.508, 7.546, 6.253], [8.492, 1.073, 5.481], [7.044, 5.43, 10.642], [8.771, 0.338, 9.814], [9.708, 6.404, 10.399], [3.309, 4.565, 8.497], [6.03, 0.002, 5.38], [0.724, 1.404, 5.403], [1.013, 4.402, 9.868], [3.906, 2.75, 20.775], [5.656, 3.867, 21.056], [0.409, 5.277, 20.574], [5.649, 5.238, 22.525], [2.011, 5.595, 17.096], [8.995, 7.898, 17.286], [7.344, 5.184, 18.495], [7.408, 1.284, 22.166], [7.406, 10.527, 20.584], [4.104, 3.873, 16.552], [2.154, 10.488, 22.538], [5.231, 9.286, 14.392], [7.403, 8.001, 20.767], [5.662, 4.113, 18.99], [1.739, 7.699, 15.27], [3.834, 7.124, 17.979], [1.064, 6.203, 13.948], [5.654, 7.896, 17.253], [0.456, 4.971, 18.438], [0.39, 0.092, 18.357], [3.894, 5.278, 20.574], [0.309, 9.24, 14.74], [9.159, 3.866, 21.059], [9.152, 5.241, 22.526], [7.41, 7.161, 18.353], [9.104, 8.143, 15.302], [9.161, 10.488, 22.536], [5.656, 10.489, 22.539], [5.653, 9.119, 21.066], [7.438, 0.037, 18.49], [3.903, 10.526, 20.582], [5.02, 0.843, 14.26], [0.408, 2.751, 20.777], [3.899, 6.529, 22.16], [2.156, 3.868, 21.063], [1.949, 7.682, 17.31], [0.407, 10.528, 20.578], [0.402, 8.002, 20.77], [5.66, 2.431, 22.585], [2.148, 7.681, 22.589], [9.086, 4.252, 18.993], [4.392, 9.369, 16.381], [7.161, 9.587, 14.093], [3.907, 1.282, 22.166], [7.391, 9.275, 16.896], [10.682, 6.945, 18.121], [1.844, 1.275, 17.672], [2.158, 2.431, 22.593], [5.654, 7.678, 22.588], [2.188, 3.997, 18.938], [0.412, 9.219, 16.852], [7.401, 6.531, 22.155], [9.886, 0.437, 14.842], [7.398, 5.277, 20.57], [3.938, 5.048, 18.172], [9.154, 9.119, 21.062], [0.408, 1.28, 22.166], [2.068, 9.222, 18.823], [10.265, 7.637, 13.299], [8.275, 8.024, 13.335], [7.41, 2.752, 20.772], [9.149, 7.681, 22.586], [3.466, 1.224, 12.073], [5.68, 9.296, 18.918], [2.152, 9.119, 21.063], [3.901, 8.002, 20.776], [9.204, 9.21, 18.943], [9.119, 0.955, 17.711], [2.152, 5.239, 22.536], [9.157, 2.432, 22.592], [10.374, 3.727, 16.865], [0.402, 6.533, 22.159], [1.006, 5.586, 12.113], [8.644, 5.708, 16.728], [2.009, 3.046, 16.157], [4.788, 8.944, 12.486], [5.77, 5.762, 17.194], [7.906, 1.037, 15.493], [2.947, 5.321, 13.858], [4.045, 0.381, 18.14], [5.73, 7.435, 15.215], [5.822, 4.922, 15.134]]}, "notes_on_the_results": {"known_limit": "Where our DFT code holds a lanthanide's 4f shell in the core, it uses pslibrary's PAW files with an added f projector. That projector was set by agreement with VASP, so a repeat in VASP isn't wholly independent. "}, "run_times": ["melt and quench of 2 cells with the learned potential PET-MAD, 64 runs (154 atoms): 2,499 to 5,071 s each on 4 vCPUs (AMD EPYC, Intel Xeon).", "r²SCAN relaxation in our DFT code, 127 runs (154 atoms): 107 to 627 s each on 16 vCPUs (AMD EPYC, Intel Xeon).", "HSE06 single point in our DFT code, 4 runs (154 atoms): 523 to 857 s each on 16 vCPUs (AMD EPYC, Intel Xeon)."]}